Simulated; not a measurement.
{"formula": "LiAsO3", "space_group": "R-3", "property": "effective masses", "method": {"name": "r²SCAN without spin–orbit coupling or phonons, as the bare bands' conductivity masses, averaged over each edge's carriers at 300 K", "program": "The DFT code and BoltzTraP2 26.3.1", "known_error": "We have no test on bands as narrow as its holes', whose masses depend strongly on the functional, and whose real carriers often hop as small polarons, while in our tests the electrons' masses of 12 semiconductors were 8% off HSE06's."}, "notes": ["A carrier's mass is the harmonic mean over directions.", "The distance to the next band is the least at one k-point, among the states within 0.1 eV of the edge.", "Coordinates of k are in the reciprocal axes of the conventional cell.", "The remaining notes are on the crystal's structure and ground state.", "The gap in r²SCAN is typically 20 to 30% too narrow, by our tests."], "caution": "The crystal's structure or ground state is in some doubt; see the notes after the results.", "structure": {"cell": {"a": 4.814, "c": 14.187}, "sites": [["Li", "6c", 0, 0, 0.134], ["As", "6c", 0, 0, 0.3387], ["O", "18f", 0.0079, 0.3762, 0.9274]], "relaxed_in": "r²SCAN", "starting_structure": "a measured one from the Crystallography Open Database"}, "values": {"electron_mass_mₑ": 0.57, "electron_masses_by_direction_mₑ": {"in the ab plane": 0.49, "along c": 0.8}, "electron_density_of_states_mass_mₑ": 0.56, "effective_density_of_conduction_states_at_300_K_per_cm3": 1.1e+19, "conduction_bottom_at": "Γ", "distance_to_the_next_conduction_band_eV": 1.88, "hole_mass_mₑ": 5.0, "hole_masses_by_direction_mₑ": {"in the ab plane": 6.7, "along c": 3.2}, "hole_density_of_states_mass_mₑ": 15, "effective_density_of_valence_states_at_300_K_per_cm3": 1.5e+21, "valence_top_at": "near k = (0.22, 0.11, 0.11)", "distance_to_the_next_valence_band_eV": 0.01}, "ground_state": {"method": "r²SCAN", "program": "dft", "energy_above_hull_meV_per_atom": 0, "magnetic_order": "none"}, "notes_on_the_results": {"notes": ["The remaining notes are on the crystal's structure and ground state.", "Learned potentials relaxed some other structures of this formula and put them higher, and DFT didn't calculate them, so one may still be lower."]}, "run_times": {"this_property": ["r²SCAN single point with band energies, 2 runs (10 atoms, 100 k-points): 5 s (bands at 1 k-point) and 10 s (bands at 114 k-points) on 4 vCPUs (AMD EPYC).", "r²SCAN single point with band energies, 4 runs (10 atoms, 100 k-points): from 4 s (bands at 320 k-points) to 7 s (bands at 305 k-points) on 16 vCPUs (AMD EPYC), summing to 22 s.", "BoltzTraP2, band interpolation and Boltzmann transport (10 atoms, 6 bands, 641 irreducible k-points): 11 s on 4 vCPUs (AMD EPYC).", "Together these used 7.6 vCPU-minutes."]}}